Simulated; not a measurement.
{"formula": "RbAu3Ga2", "space_group": "Pnma", "property": "orbital make-up of the electronic states", "method": {"name": "r²SCAN, with Löwdin's projections of the states", "program": "our DFT code", "known_error": "In our tests on 61 crystals, our DFT code and VASP agreed within 0.05 eV on a centre and 1 point on a share nine times in ten, but another choice of orbitals often changes a share by 10 to 60% of itself, and typically moves a centre by 0.1 eV, or by 0.3 for an early metal's d and 0.7 for a metal's p."}, "notes": ["Our DFT code projects the states on free atoms' orbitals, made orthogonal by Löwdin's method, and our own script averages over energy, so counts and shares are approximate.", "A shell's centre is the mean energy of the middle 80% of its filled states, over all its element's atoms, and its marks are the means around their 10% and 90% points. Its count includes its share of the bonds, so a formally empty shell has one too.", "Energies are from the Fermi level, and states are counted down to −12 eV, or −17 for Rb 4p, Ga 4s and Ga 4p. A shell may have gaps between its marks, so its centre is a mean and needn't be a level. Weight in a distant band can pull a mark far out, and the centre too.", "Densities of states are of both spins, and are converged to about 5%, except beside narrow peaks and in dips. Those at the Fermi level are averaged over about 0.1 eV, so beside a steep edge they take in its tail.", "The empty d shell of Rb isn't projected on, though those of Ca, Sr and Ba are. So the other atoms' figures take in part of that weight, and can read up to about a fifth higher than they would beside one of those three.", "The rest of the states lies in shells that aren't named, such as most elements' outer s, or in no orbital, as between the atoms. Most metals' empty p shells aren't projected on, so their neighbours' counts and shares take in part of that weight.", "These states are calculated without spin–orbit coupling, which would split Au 5d and Rb 4p."], "structure": {"cell": {"a": 13.419, "b": 5.64, "c": 7.043}, "sites": [["Rb", "4c", 0.0727, 0.25, 0.0992], ["Au", "4c", 0.2853, 0.25, 0.3905], ["Au", "4c", 0.29, 0.25, 0.7991], ["Au", "4c", 0.4952, 0.25, 0.923], ["Ga", "8d", 0.1541, 0.5026, 0.6033]], "relaxed_in": "r²SCAN", "starting_structure": "a measured one from the Crystallography Open Database"}, "values": {"filled_shells": {"Rb 4p": {"electrons_per_atom": 6.0, "centre_eV": -12.25, "lower_mark_eV": -12.5, "upper_mark_eV": -12.0}, "Au 5d": {"electrons_per_atom": 9.7, "centre_eV": -4.8, "lower_mark_eV": -6.1, "upper_mark_eV": -3.5}, "Ga 4s": {"electrons_per_atom": 1.3, "centre_eV": -6.89, "lower_mark_eV": -9.8, "upper_mark_eV": -1.6}, "Ga 4p": {"electrons_per_atom": 2.5, "centre_eV": -3.78, "lower_mark_eV": -7.9, "upper_mark_eV": -0.5}}, "states_at_the_fermi_level_per_eV_per_atom": 0.28, "mean_states_per_eV_per_atom_in_ranges_from_the_fermi_level": {"−1.5 to 0 eV": 0.27, "−0.3 to 0 eV": 0.29, "0 to 0.3 eV": 0.29, "0 to 1.5 eV": 0.3}, "shares_at_the_fermi_level_percent": {"Ga 4p": 60, "Au 5d": 13, "Ga 4s": 7, "the rest": 20}, "states_at_the_fermi_level_per_eV_per_atom_of_its_element": {"Au 5d": 0.07, "Ga 4s": 0.058, "Ga 4p": 0.5}}, "ground_state": {"method": "r²SCAN", "program": "our DFT code", "energy_above_hull_meV_per_atom": 0, "magnetic_order": "none"}, "notes_on_the_results": {"notes": ["Within 1.5 eV of the Fermi level the density of states, per eV and atom and averaged over about 0.1 eV, is highest (0.35) at −0.50 eV. Within 1.5 eV of the Fermi level it is lowest (0.19) at −0.85 eV."]}, "run_times": {"this_property": ["Our DFT code, r²SCAN single point with density of states (24 atoms, 105 k-points, 600-point k-mesh for the density of states): 1.8 min on 16 vCPUs (AMD EPYC)."]}}